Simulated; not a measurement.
{"formula": "Na4OsO5", "space_group": "I4", "property": "refractive index and optical absorption", "method": {"name": "r²SCAN by independent particles, moved to HSE06's gap, without excitons, local fields, phonons or spin–orbit coupling", "program": "dft", "known_error": "We have no test on magnets, and in our tests on 54 other crystals with direct gaps over 1.2 eV, it missed the refractive index measured below the gap by 3% on average."}, "notes": ["Spin–orbit coupling, which is left out, may change the gap and this spectrum.", "The onsets share the error of HSE06's gap. In our one test on a magnet of a 4d or 5d metal HSE06's gap was about 2 eV wider than the measured one, and in 44 magnetic insulators of 3d metals it missed by 0.7 eV on average.", "Coordinates of k are in the reciprocal axes of the conventional cell.", "The remaining notes are on the crystal's structure and ground state.", "The ground state's two gaps alone don't show whether spin–orbit coupling has inverted the bands.", "With spin–orbit coupling a gap in r²SCAN is usually too narrow, unless the bands are inverted, so it needn't be nearer the real one than the gap without.", "The magnetic orders were compared without spin–orbit coupling, which is strong on Os, and can change which is lowest.", "r²SCAN can choose the wrong magnetic order, or give one to a crystal that really has none."], "caution": "Some of these results are doubtful; see the notes after them.", "structure": {"cell": {"a": 7.206, "c": 4.647}, "sites": [["Na", "8c", 0.096, 0.3012, 0], ["Os", "2a", 0, 0, 0.4671], ["O", "2a", 0, 0, 0.0615], ["O", "8c", 0.0785, 0.25, 0.5037]], "relaxed_in": "r²SCAN", "starting_structure": "a calculated one from the Alexandria database"}, "values": {"refractive_index_at_long_wavelengths": 2.23, "electronic_permittivity": 5.01, "refractive_index_at_589_nm": 0.36, "refractive_index_at_589_nm_by_polarisation": {"across c": 0.03, "along c": 1.01}, "birefringence_at_long_wavelengths": 0.41, "birefringence_at_589_nm": 0.977, "abbe_number": null, "onset_of_direct_absorption_at_1_per_μm_eV": 1.68, "onset_above_band_gap_eV": 0.07, "onset_of_direct_absorption_at_10_per_μm_eV": 1.77, "direct_absorption_at_589_nm_per_μm": null, "efficiency_of_an_ideal_solar_cell_0.5_μm_thick_by_direct_absorption_percent": 21.3}, "ground_state": {"method": "r²SCAN", "program": "dft", "energy_above_hull_meV_per_atom": 57, "magnetic_order": "ferromagnetic"}, "notes_on_the_results": {"notes": ["Every transition is moved up by 1.26 eV, which makes the least direct gap 1.68 eV, as in HSE06. The band gap in HSE06 is 1.61 eV, and without phonons nothing is absorbed between the two.", "The transition across r²SCAN's least direct gap, at a point near k = (0, 0, 0.44), is weak: its Kane energy 2|p|²/m is 0.07 eV, as a mean over polarisations (0.10 across c and 0.00 along c). The first transition at that point whose mean Kane energy is 1 eV or more lies 3.03 eV higher. But absorption is strong just above that gap, so the transition across the least direct gap doesn't describe the edge.", "The polarisations' onsets lie close together: their spread, from where one reaches 1 per μm to where all do, is 0.07 eV.", "Up to 9 eV, the mean ε₂, smoothed by 0.1 eV, has 5 peaks, of which the lowest in energy and the most prominent are 9.6 at 1.9 eV, 7.8 at 4.9 eV, 4.2 at 5.9 eV and 3.6 at 8.8 eV.", "Light of 589 nm lies above the direct gap, so the index there is the real part of a complex one, which we haven't tested and which can change fast with the wavelength. The mean index doesn't rise from 656 nm to 486, where it is 3.53 and 1.80, so it has no Abbe number.", "The mean indices, the absorption, its onsets and the efficiency are from n and k averaged over the three principal polarisations, whose permittivities are the eigenvalues of the complex tensor. The electronic permittivity is the mean of those eigenvalues in the static limit, and so needn't be the mean index squared. At 589 nm the three polarisations have indices of 0.03, 0.03 and 1.01, and coefficients 4πk/λ of 28, 28 and 1.7 per μm. Where the polarisations differ much, a real film or powder can be far from their mean, depending on its grains' size and orientation. For the first and second polarisations, ε₁ is negative, and a flat face would reflect 95% of the light, so the coefficient says how fast light dies away inside the crystal, and not how much of a beam is absorbed. No mean absorption is given at that wavelength, since at least one polarisation both absorbs and has a negative ε₁, with a reflectance of over 90%, so its coefficient is no fair measure of its absorption. Strong transitions at lower photon energies push at least one polarisation's ε₁ near or below zero there. Local fields and those transitions' lifetimes would move and weaken that resonance, so the values at this wavelength are only rough.", "Sunlight (AM1.5G) offers 25.1 mA/cm² above the band gap of 1.61 eV, of which a film 500 nm thick on a mirror, with no reflection at its front, absorbs 17.7 by direct transitions. With only the radiative loss of a perfect absorber with that gap, a film's efficiency would be 21.3%. That is as uncertain as the absorption near the edge.", "At photon energies where a polarisation has a negative ε₁ and an ε₂ under 0.05, it reflects light and hardly absorbs it, so its k counts as zero in the absorption, the onsets and the efficiency.", "The shift exceeds the gap that it corrects, so the strength of the absorption near the edge is uncertain. Where that absorption is strong, the index is uncertain too, even at long wavelengths. In a magnet one shift for all transitions is crude, and those within an ion's own shell, which colour many such crystals, are missing. If p, d or f levels of Os form a band edge, spin–orbit coupling mixes them, which can brighten a weak or forbidden transition, though not one that parity forbids.", "HSE06 can hold up moments and open a false gap in a compound of a 4d or 5d metal that is really a metal, as many ruthenates and molybdates are.", "The remaining notes are on the crystal's structure and ground state.", "Without a U, the gap in r²SCAN of a compound with moments on an open d shell can be several times too narrow."]}, "run_times": {"this_property": ["HSE06 single point with band energies (10 atoms, 81 k-points, bands at 6 k-points, spin-polarised): 57 s on 16 vCPUs (Intel Xeon).", "r²SCAN single point with independent-particle optics (10 atoms, 320 k-points, 80-point k-mesh for the optics, 75 bands, k·p interpolation between the k-points, spin-polarised): 57 s on 4 vCPUs (Intel Xeon).", "r²SCAN single point with independent-particle optics (10 atoms, 320 k-points, 1 k-point for the optics, 17 empty bands, spin-polarised): 92 s on 4 vCPUs (Intel Xeon).", "Together these used 25 vCPU-minutes."]}}